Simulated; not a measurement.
{"reaction": "HfMe4 + H2O → HfMe3(OH) + CH4", "what": "Exchange of Me in tetramethylhafnium with H2O, in the gas", "ligands": {"Me": "methyl", "OH": "hydroxo"}, "about": "Each species is calculated as one uncharged molecule in vacuum, in its lowest form found, whatever its form in a real solid, liquid or vapour. Molecules are chosen to fill series, and some have never been made.", "series": ["Exchange of Me in MMe4 with H2O, in the gas", "Exchange of X in HfX4 with H2O, in the gas", "Exchange of Me in HfMe4 with a co-reactant, in the gas"], "method": {"program": "The DFT code, in Gaussian basis sets, with all electrons and scalar relativity (X2C).", "structures": "Shapes, conformers and spins were searched with the learned potential OrbMol-v2. The lowest few of each spin were then relaxed in PBE0-D3(BJ), which also gave the harmonic vibrations. That used x2c-TZVPPall on C and H, and the energies' basis on other atoms.", "energies": "Single points on those structures, each with a search for lower electronic states, in x2c-TZVPPall (quadruple zeta from K on) with added diffuse functions, and with no counterpoise correction. Open shells are unrestricted, and so is a singlet where that lowers it. Each species has the spin that is lowest in ωB97M-V, which is the main method. ωB97M(2) is a double hybrid.", "CCSD(T)": "On restricted Hartree–Fock orbitals, in x2c-TZVPPall, plus MP2's change on going to x2c-QZVPPall with added diffuse functions. Hf to Hg instead have cc-pwCVTZ-PP and cc-pwCVQZ-PP, with core potentials. The valence is correlated, with any shells just under it, and the rest is frozen. It isn't extrapolated to a complete basis.", "thermal_terms": "An ideal gas at 1 bar, of rigid rotors with PBE0-D3(BJ)'s unscaled harmonic vibrations. The entropy of modes under about 100 cm⁻¹ is damped by Grimme's formula. Only one conformer counts, so entropies and free energies of floppy molecules are rough. All the methods share these terms, and the spin–orbit shift.", "charges_and_bond_orders": "Intrinsic charges and spin populations come from the DFT code's own form of intrinsic atomic orbitals, and bond orders are Wiberg–Mayer indices in similar orbitals.", "spin_orbit_coupling": "Its shift is that of self-consistent two-component PBE0, in a triple-zeta basis with spin–orbit core potentials on heavy atoms. A light degenerate radical has its first-order lowering instead, and a free F, Cl or Br atom has its hydride's shift plus that lowering (an atom's from the DFT code's built-in PBE atom)."}, "check_against_measurements": "This reaction counts as unchecked, as the check had too few cases like it. On 30 measured exchange enthalpies (nearly all the mean, per ligand, of replacing all of a centre's halides, methyls or hydrides with HF or water), ωB97M-V is off by a mean of 5 kJ/mol (11%), and passes the marks that were set beforehand.", "check_of_the_search": "Of 139 random reactions that were searched again, with 2.5 times the effort and other random starts, 0 of 263 species and 2 of 32 saddles came out over 4 kJ/mol lower. The largest fall in a barrier was 41 kJ/mol (13%). The reaction enthalpies moved by a mean of 0.1 kJ/mol (0.04%). That leaves out 1 whose repeat hadn't ended.", "doubts": ["Some of these results are doubtful; see the notes after them."], "products_less_reactants": {"enthalpy_at_298_K_kJ_per_mol": {"ωB97M-V": -190.1, "PBE0-D3(BJ)": -181.8, "r²SCAN-D4": -189.8, "ωB97M(2)": -192.5, "CCSD(T)": -198.1}, "agreement": "The 5 values agree on its sign. They span 16 kJ/mol, or 9% of ωB97M-V's.", "its_parts_kJ_per_mol": {"ωB97M-V electronic energy": -194.2, "spin–orbit shift": 0.5, "PBE0-D3(BJ) zero-point energy": 4.5, "heating to 298 K": -0.8}, "PBE0-D3(BJ)_entropy_at_298_K_J_per_mol_K": 5, "ωB97M-V_Gibbs_energy_at_1_bar_kJ_per_mol": {"298 K": -192, "500 K": -193, "700 K": -194}, "D3(BJ)_dispersion's_part_of_PBE0's_value_kJ_per_mol": 2.9}, "barrier": {"path": "One step, in the reactant's spin, in which one molecule of the co-reactant binds to the centre, and passes a hydrogen to the leaving ligand's donor atom. No other mechanism was searched, and one may be faster. Any complex of the two reactants isn't calculated here. Where a Lewis acid meets a base such as NH3 or H2O, the barrier from their complex can be higher by 100 kJ/mol or more.", "search": "It's the lowest found in 16 tries with the learned potential OrbMol-v2, refined in PBE0-D3(BJ). Only the potential's own saddle, which lies close by, was followed downhill to both sides.", "check_against_measurements": "This kind of step is unchecked, as the check had no such case. A check on 9 measured activation energies (of β-hydride elimination from alkyls of B, Al and Ga, and of the decay of SiH4, Si2H6 and GeH4) missed its marks, as only 5 gave a saddle in PBE0. With ωB97M-V added for such saddles, 9 of the same cases give one, and ωB97M-V is off by a mean of 10 kJ/mol (6.3%), and most on Si2H6, whose saddle lies under its products. Its changes between like molecules are 83% off, and too few are clear for a verdict.", "notes": ["The saddle lies below the separate reactants, which first bind to each other."], "from_the_separate_reactants_to_the_saddle_without_tunnelling": {"enthalpy_at_298_K_kJ_per_mol": {"ωB97M-V": -10.2, "PBE0-D3(BJ)": -12.7, "r²SCAN-D4": -19.5, "ωB97M(2)": -10.6, "CCSD(T)": -11.8}, "agreement": "The 5 values agree on its sign. They span 9 kJ/mol, or 91% of ωB97M-V's.", "its_parts_kJ_per_mol": {"ωB97M-V electronic energy": -6.6, "spin–orbit shift": 0.7, "PBE0-D3(BJ) zero-point energy": 2.8, "heating to 298 K": -7.1}, "PBE0-D3(BJ)_entropy_at_298_K_J_per_mol_K": -147, "ωB97M-V_Gibbs_energy_at_1_bar_kJ_per_mol": {"298 K": 34, "500 K": 62, "700 K": 90}, "D3(BJ)_dispersion's_part_of_PBE0's_value_kJ_per_mol": -8.6}, "saddle_in_PBE0-D3(BJ)": {"imaginary_wavenumber_cm⁻¹": 925, "breaking": [{"bond": "O–H", "length_Å": 1.141, "order": 0.46}, {"bond": "Hf–C", "length_Å": 2.413, "order": 0.46}], "forming": [{"bond": "C–H", "length_Å": 1.498, "order": 0.33}, {"bond": "Hf–O", "length_Å": 2.192, "order": 0.46}], "moving_hydrogen's_intrinsic_charge_e": 0.33, "centre's_intrinsic_charge_e": 1.59, "atoms_Å": "Hf 0.000 0.000 0.000; C 0.680 -1.750 -1.164; H 1.699 -1.650 -1.556; H 0.017 -1.919 -2.023; H 0.662 -2.661 -0.555; C 1.111 -0.544 1.833; H 0.787 -1.541 2.159; H 2.198 -0.589 1.707; H 0.911 0.146 2.663; C -2.112 -0.259 0.543; H -2.289 -1.290 0.874; H -2.790 -0.068 -0.297; H -2.417 0.399 1.365; C 0.872 2.224 0.343; H 0.136 2.431 1.132; H 1.003 3.180 -0.177; H 1.823 1.998 0.832; O 0.116 1.121 -1.879; H 0.573 1.754 -1.047; H 0.719 0.900 -2.591"}}, "rates": {"method": "Transition-state theory for this one path, with no tunnelling or recrossing, for a free precursor molecule in 100 Pa of the co-reactant. It's capped where the step or its reverse would outrun the collisions of hard spheres 5 Å across. Where the two bind by over about 90 kJ/mol, most of the precursor can be held as their complex, and reacts more slowly than this. It's the forward rate alone, in the high-pressure limit, so a small molecule at a reactor's pressure can be far slower, and a surface far faster. The rates aren't checked against measurements, and an error of 10 kJ/mol changes one 8-fold at 300 °C. The methods share their entropies, whose error can be tenfold too, and isn't in the spread.", "200 °C": {"log10_of_the_rate_per_s": {"ωB97M-V": 3.6, "PBE0-D3(BJ)": 3.8, "r²SCAN-D4": 4.6, "ωB97M(2)": 3.6, "CCSD(T)": 3.7}, "spread_across_methods_in_powers_of_ten": 1.0, "in_ωB97M-V": {"set_by": "the saddle", "ΔH_kJ_per_mol": -11, "log10_of_the_prefactor_of_exp(−ΔH/RT)_per_s": 2.4}}, "300 °C": {"log10_of_the_rate_per_s": {"ωB97M-V": 3.5, "PBE0-D3(BJ)": 3.7, "r²SCAN-D4": 4.3, "ωB97M(2)": 3.5, "CCSD(T)": 3.6}, "spread_across_methods_in_powers_of_ten": 0.8, "in_ωB97M-V": {"set_by": "the saddle", "ΔH_kJ_per_mol": -10, "log10_of_the_prefactor_of_exp(−ΔH/RT)_per_s": 2.6}}, "400 °C": {"log10_of_the_rate_per_s": {"ωB97M-V": 3.5, "PBE0-D3(BJ)": 3.7, "r²SCAN-D4": 4.2, "ωB97M(2)": 3.5, "CCSD(T)": 3.6}, "spread_across_methods_in_powers_of_ten": 0.7, "in_ωB97M-V": {"set_by": "the saddle", "ΔH_kJ_per_mol": -10, "log10_of_the_prefactor_of_exp(−ΔH/RT)_per_s": 2.7}}}, "species": [{"species": "HfMe4", "name": "tetramethylhafnium", "formula": "C4H12Hf", "spin": "singlet", "starts_relaxed": {"by the learned potential": 16, "by DFT, until clearly higher": 1}, "in_PBE0-D3(BJ)": {"bonds_to_the_centre": [{"ligand": "Me", "count": 4, "distances_Å": {"Hf–C": 2.198}, "bond_order": 0.89, "relaxed_force_constant_N_per_m": 195, "ligand's_intrinsic_charge_e": -0.39}], "angles_degrees": {"C–Hf–C": [109, 110]}, "centre's_charge_e": {"intrinsic": 1.57, "Bader": 2.31}, "dipole_moment_D": 0.0, "highest_filled_level_eV": -7.42, "orbital_gap_eV": 7.04, "zero_point_energy_kJ_per_mol": 354.0, "entropy_at_298_K_J_per_mol_K": 434, "strongest_harmonic_infrared_bands_[cm⁻¹,km/mol]": [[447, 31], [539, 257], [1172, 133], [1415, 35], [3087, 83]], "atoms_Å": "Hf 0.000 0.000 0.000; C 0.680 -1.309 -1.630; H 1.168 -0.739 -2.430; H -0.154 -1.857 -2.086; H 1.402 -2.054 -1.276; C 0.588 -0.868 1.932; H 0.785 -1.944 1.854; H 1.500 -0.400 2.325; H -0.194 -0.736 2.690; C -2.189 0.193 -0.076; H -2.677 -0.462 0.656; H -2.586 -0.071 -1.063; H -2.514 1.218 0.141; C 0.917 1.986 -0.217; H 1.293 2.364 0.742; H 0.199 2.724 -0.596; H 1.764 1.971 -0.913"}}, {"species": "H2O", "name": "water", "formula": "H2O", "smiles": "O", "spin": "singlet"}, {"species": "HfMe3(OH)", "name": "hydroxotrimethylhafnium", "formula": "C3H10HfO", "spin": "singlet", "starts_relaxed": {"by the learned potential": 24, "by DFT, until clearly higher": 1}, "in_PBE0-D3(BJ)": {"bonds_to_the_centre": [{"ligand": "Me", "count": 3, "distances_Å": {"Hf–C": 2.207}, "bond_order": 0.85, "relaxed_force_constant_N_per_m": 194, "ligand's_intrinsic_charge_e": -0.42}, {"ligand": "OH", "count": 1, "distances_Å": {"Hf–O": 1.898}, "bond_order": 1.12, "relaxed_force_constant_N_per_m": 430, "ligand's_intrinsic_charge_e": -0.34}], "angles_degrees": {"C–Hf–C": [108], "C–Hf–O": [111]}, "centre's_charge_e": {"intrinsic": 1.59, "Bader": 2.42}, "dipole_moment_D": 1.37, "highest_filled_level_eV": -7.29, "orbital_gap_eV": 6.87, "zero_point_energy_kJ_per_mol": 297.7, "entropy_at_298_K_J_per_mol_K": 442, "strongest_harmonic_infrared_bands_[cm⁻¹,km/mol]": [[163, 226], [524, 212], [713, 157], [1179, 93], [4040, 249]], "atoms_Å": "Hf 0.000 0.000 0.000; C -0.223 -1.746 -1.332; H -0.688 -1.491 -2.291; H 0.733 -2.231 -1.558; H -0.862 -2.501 -0.856; C -2.015 0.805 0.402; H -2.521 1.159 -0.503; H -2.004 1.641 1.111; H -2.649 0.022 0.839; C 0.838 -0.712 1.913; H 0.946 0.089 2.654; H 1.824 -1.176 1.797; H 0.176 -1.469 2.353; O 1.117 1.319 -0.786; H 1.675 1.979 -1.179"}}, {"species": "CH4", "name": "methane", "formula": "CH4", "smiles": "C", "spin": "singlet"}], "notes_on_the_results": {"doubts": ["In PBE0-D3(BJ), the saddle keeps 1 stray imaginary mode, of up to 50i cm⁻¹, which pushing the atoms that way didn't remove."]}, "run_times": ["search over shapes, conformers and spins, with the learned potential OrbMol-v2, 4 runs (3 to 17 atoms): 13 to 60 s each on 4 vCPUs (AMD EPYC).", "PBE0-D3(BJ) relaxations and vibrations, in the DFT code, 2 runs (15 to 17 atoms): 177 to 329 s each on 8 vCPUs (AMD EPYC).", "single points in four functionals, with PBE0's charges and bond orders, in the DFT code, 3 runs (15 to 20 atoms): 90 to 155 s each on 8 vCPUs (AMD EPYC).", "PBE0-D3(BJ) relaxations and vibrations, in the DFT code, 2 runs (3 to 5 atoms): 7 s each on 4 vCPUs (AMD EPYC).", "single points in four functionals, with PBE0's charges and bond orders, in the DFT code, 2 runs (3 to 5 atoms): 13 to 14 s each on 4 vCPUs (AMD EPYC).", "PBE0 single points without and with spin–orbit coupling, in the DFT code, 4 runs (3 to 17 atoms): 3 to 16 s each on 4 vCPUs (AMD EPYC).", "CCSD(T) in a triple-zeta basis, and MP2 in a quadruple-zeta one, in the DFT code, 2 runs (15 to 17 atoms): 122 to 171 s each on 16 vCPUs (AMD EPYC, Intel Xeon).", "CCSD(T) in a triple-zeta basis, and MP2 in a quadruple-zeta one, in the DFT code, 2 runs (3 to 5 atoms): 3 to 5 s each on 4 vCPUs (AMD EPYC).", "search for the saddle point, with the learned potential OrbMol-v2 (20 atoms): 422 s on 4 vCPUs (AMD EPYC).", "PBE0-D3(BJ) saddle search and vibrations, in the DFT code (20 atoms): 202 s on 8 vCPUs (AMD EPYC).", "PBE0 single points without and with spin–orbit coupling, in the DFT code (20 atoms): 11 s on 8 vCPUs (AMD EPYC).", "CCSD(T) in a triple-zeta basis, and MP2 in a quadruple-zeta one, in the DFT code (20 atoms): 219 s on 32 vCPUs (AMD EPYC)."]}